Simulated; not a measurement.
{"formula": "ZrTiSi4", "space_group": "Amm2", "property": "optical response and colour of a metal", "method": {"name": "r²SCAN", "program": "dft", "known_error": "In our tests on 21 metals, its reflectance near 633 nm missed the measured one by 4 percentage points in the median, but by 19 to 28 in copper, TiN and AuAl₂, and in an earlier test by 38 in VN."}, "notes": ["The spectrum is that of independent particles, without local fields or spin–orbit coupling. The free electrons' damping isn't calculated, but taken as 0.1 eV. The transitions between bands are smeared by 0.1 eV, and their lifetimes, which would smooth peaks and dips, are left out.", "A reflectance is a flat surface's at normal incidence, and the colour is that of its mirror reflection in daylight. They and ε are means over polarisations. The film is free-standing and has that mean ε, and the sunlight is AM1.5G. The sphere is far smaller than the wavelength, and a value for a range is a mean over photon energy.", "The lowest plasmon is taken as the first energy at which ε₁ rises through zero with an ε₂ under 2, or under 5 if that zero is sharp. The strongest peak of energy loss can lie far higher. Over 8 eV ε₁ often grazes zero, so the plasmon can be many eV wide, and another zero could have counted. Its energy hasn't been tested against measurement."], "values": {"unscreened_plasma_energy_of_free_electrons_eV": 2.85, "least_unscreened_plasma_energy_over_polarisations_eV": 2.0, "polarisation_of_plasmon_and_onset": "along a", "lowest_plasmon_eV": 18.65, "interband_onset_eV": null, "reflectance_percent": {"450 nm": 51, "550 nm": 52, "633 nm": 52, "650 nm": 52}, "permittivity_at_633_nm": {"ε1": 11, "ε2": 24}, "interband_ε2": {"0.5 eV": 65, "0.75 eV": 37, "1 eV": 29, "1.25 eV": 24, "1.5 eV": 23, "2 eV": 23, "3 eV": 21, "5 eV": 16}, "colour_CIELAB": {"L*": 77, "a*": -1, "b*": 1, "C*": 1}, "sunlight_absorbed_by_an_opaque_piece_percent": 46, "daylight_through_a_10_nm_film_percent": 18, "width_of_hyperbolic_range_eV": 0.0, "absorption_of_a_small_sphere_in_water_um2_per_um3": {"400 to 700 nm": 9.4, "700 to 1350 nm": 4.2}, "mean_interband_ε2_from_800_to_2500_nm": 33}, "structure": {"cell": {"a": 3.612, "b": 3.604, "c": 14.27}, "sites": [["Zr", "2a", 0, 0, 0], ["Ti", "2b", 0.5, 0, 0.21], ["Si", "2a", 0, 0, 0.3495], ["Si", "2a", 0, 0, 0.6705], ["Si", "2b", 0.5, 0, 0.5615], ["Si", "2b", 0.5, 0, 0.8494]], "relaxed_in": "r²SCAN", "starting_structure": "a calculated one from the Open Quantum Materials Database"}, "ground_state": {"method": "r²SCAN", "program": "dft", "energy_above_hull_meV_per_atom": 11, "magnetic_order": "none"}, "notes_on_the_results": {"notes": ["The free electrons' plasma energy is 2.85 eV (3.4 along a, 3.0 along b and 2.0 along c). The plasmon is given for light polarised along a, where the crystal conducts best. That polarisation's ε₁ first rises through zero at 0.73 eV, but with an ε₂ of 32 that is too damped to count as a plasmon. The lowest zero that is sharp, or has little loss, is the plasmon at 18.65 eV.", "For light polarised along a, the ε₂ of the transitions between bands is already over 1 at 0.3 eV, the lowest energy that is looked at, so no onset is given. A clear window, in which it stays under 1 just above the plasmon, is looked for only where the plasmon lies under 5 eV.", "At 633 nm, depending on the polarisation, it reflects 50% along a, 52% along b and 53% along c, a contrast of 3 points.", "The absorption of a small sphere of it in water has no strong, clear peak between 0.5 and 5 eV, but rises to 33 μm² per μm³ by 5 eV. The sphere's plasmon needs ε₁ near −3.5 and a small ε₂.", "From 3.23 eV to 4.53 eV, ε₁ is negative for one polarisation and positive for another, and that is the widest of several such stretches. But to count as hyperbolic it has to be larger in size than ε₂ in both, and no such range is 0.05 eV wide. Within that stretch it comes nearest at 4.21 eV, where ε is 1.9 + 21i along a, −1.6 + 17i along b and −0.31 + 14i along c."]}, "run_times": {"this_property": ["r²SCAN single point with independent-particle optics (6 atoms, 630 k-points, 315-point k-mesh for the optics, 60 bands, k·p interpolation between the k-points): 42 s on 4 vCPUs (AMD EPYC)."]}}